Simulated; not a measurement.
{"formula": "La3BiO6", "space_group": "R-3", "property": "band gap", "method": {"name": "HSE06, without phonons or spin–orbit coupling, but for the values that name the coupling", "program": "dft", "known_error": "In our tests on 56 compounds of Tl, Pb or Bi, HSE06 without spin–orbit coupling missed the measured gap by 0.5 eV on average, and was usually too wide."}, "notes": ["HSE06's band edges were sought on its k-mesh, at points where the ground state's bands lie at or near their edges, and where its own levels pointed to a narrower gap. So a place that symmetry doesn't fix is usually taken from those bands, and is only rough.", "The change that spin–orbit coupling makes to the gap is from HSE06 made self-consistent with it.", "In our tests on 16 gaps under 4 eV, HSE06 with the coupling was 0.2 eV narrower than measured on average, and it can be 1 eV narrower in an ionic crystal.", "Coordinates of k are in the reciprocal axes of the conventional cell."], "structure": {"cell": {"a": 10.253, "c": 11.95}, "sites": [["La", "18f", 0.0389, 0.2656, 0.2087], ["Bi", "3a", 0, 0, 0], ["Bi", "3b", 0, 0, 0.5], ["O", "18f", 0.028, 0.1879, 0.8713], ["O", "18f", 0.0287, 0.2192, 0.4045]], "relaxed_in": "r²SCAN", "starting_structure": "a calculated one from the Alexandria database"}, "values": {"band_gap_eV": 3.87, "gap_type": "indirect", "valence_top_at": "near k = (0, 0, 1)", "conduction_bottom_at": "near k = (0, 0, 0.47)", "least_direct_gap_eV": 3.97, "least_direct_gap_at": "near k = (0, 0, 0.7)", "band_gap_with_spin_orbit_eV": 3.49, "least_direct_gap_with_spin_orbit_eV": 3.55}, "ground_state": {"method": "r²SCAN", "program": "dft", "energy_above_hull_meV_per_atom": 56, "band_gap_eV": 3.12, "band_gap_with_spin_orbit_eV": 2.8, "magnetic_order": "none"}, "notes_on_the_results": {"notes": ["At their nearest, the two edges' k-points lie 0.28 Å⁻¹ apart."]}, "run_times": {"this_property": ["HSE06 single point with band energies, 2 runs (20 atoms, 3×3×3 k-mesh): 28 s (bands at 2 k-points) and 29 s (bands at 3 k-points) on 16 vCPUs (AMD EPYC).", "HSE06+SOC single point with band energies (20 atoms, 3×3×3 k-mesh, bands at 3 k-points): 4.0 min on 16 vCPUs (AMD EPYC).", "Together these used 80 vCPU-minutes."]}}